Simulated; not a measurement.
{"formula": "Pd6Zn5In", "space_group": "Cmmm", "property": "Bader charges", "method": {"name": "r²SCAN, with Bader's analysis of the density", "program": "our DFT code", "known_error": "In our tests on over 100 crystals, our DFT code's and VASP's mean charges of an element differed by 0.01 e in the median, and by about 0.3 e at most, in perchlorates, where our DFT code's match a calculation with all the electrons."}, "notes": ["A Bader charge is not an oxidation state: in a salt it's usually smaller, and in an alloy it also counts how the atoms share the space.", "Our own script averages the atoms' charges, and gives any maximum of the density on a bond between two like atoms of a non-metal or metalloid to those atoms.", "Electrons between the atoms, as in an electride, count as an atom's unless the density has a maximum there."], "values": {"mean_charges_e": {"Pd": -0.49, "Zn": 0.45, "In": 0.67}, "mean_basin_volumes_Å3": {"Pd": 17.0, "Zn": 11.5, "In": 15.0}}, "structure": {"cell": {"a": 4.082, "b": 12.293, "c": 6.951}, "sites": [["Pd", "4k", 0, 0, 0.2362], ["Pd", "8n", 0, 0.3314, 0.2418], ["Zn", "2b", 0.5, 0, 0], ["Zn", "4i", 0, 0.1669, 0], ["Zn", "4j", 0, 0.1723, 0.5], ["In", "2c", 0.5, 0, 0.5]], "relaxed_in": "r²SCAN", "starting_structure": "a calculated one from the Alexandria database"}, "ground_state": {"method": "r²SCAN", "program": "our DFT code", "energy_above_hull_meV_per_atom": 17, "magnetic_order": "none"}, "run_times": {"this_property": ["Our DFT code, r²SCAN single point with Bader charges (12 atoms, 480 k-points): 47 s on 4 vCPUs (AMD EPYC)."]}}